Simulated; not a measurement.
{"formula": "CuGa2Se4", "space_group": "I-42m", "property": "orbital make-up of the electronic states", "method": {"name": "r²SCAN, with Löwdin's projections of the states", "program": "our DFT code", "known_error": "In our tests on 61 crystals, our DFT code and VASP agreed within 0.05 eV on a centre and 1 point on a share nine times in ten, but another choice of orbitals often changes a share by 10 to 60% of itself, and typically moves a centre by 0.1 eV, or by 0.3 for an early metal's d and 0.7 for a metal's p."}, "notes": ["Our DFT code projects the states on free atoms' orbitals, made orthogonal by Löwdin's method, and our own script averages over energy, so counts and shares are approximate.", "A shell's centre is the mean energy of the middle 80% of its filled states, over all its element's atoms, and its marks are the means around their 10% and 90% points. Its count includes its share of the bonds, so a formally empty shell has one too.", "Energies are from the Fermi level, and states are counted down to −12 eV, or −17 for Ga 4s, Ga 4p and Se 4p. A shell may have gaps between its marks, so its centre is a mean and needn't be a level. Weight in a distant band can pull a mark far out, and the centre too.", "Densities of states are of both spins, and are converged to about 5%, except beside narrow peaks and in dips. Those at the Fermi level are averaged over about 0.1 eV, so beside a steep edge they take in its tail.", "The rest of the states lies in shells that aren't named, such as most elements' outer s, or in no orbital, as between the atoms. Most metals' empty p shells aren't projected on, so their neighbours' counts and shares take in part of that weight.", "These states are calculated without spin–orbit coupling, which would split Se 4p."], "structure": {"cell": {"a": 5.315, "c": 11.577}, "sites": [["Cu", "2a", 0, 0, 0], ["Ga", "4d", 0, 0.5, 0.25], ["Se", "8i", 0.2376, 0.2376, 0.3808]], "relaxed_in": "r²SCAN", "starting_structure": "a calculated one from the Open Quantum Materials Database"}, "values": {"filled_shells": {"Cu 3d": {"electrons_per_atom": 9.6, "centre_eV": -2.04, "lower_mark_eV": -3.3, "upper_mark_eV": -0.7}, "Ga 4s": {"electrons_per_atom": 1.0, "centre_eV": -7.3, "lower_mark_eV": -13.6, "upper_mark_eV": -4.2}, "Ga 4p": {"electrons_per_atom": 1.7, "centre_eV": null, "lower_mark_eV": null, "upper_mark_eV": -1.6}, "Se 4p": {"electrons_per_atom": 4.5, "centre_eV": -2.76, "lower_mark_eV": -5.6, "upper_mark_eV": -0.6}}, "states_at_the_fermi_level_per_eV_per_atom": 0.57, "mean_states_per_eV_per_atom_in_ranges_from_the_fermi_level": {"−1.5 to 0 eV": 0.72, "−0.3 to 0 eV": 0.62, "0 to 0.3 eV": 0.46, "0 to 1.5 eV": 0.095}, "shares_at_the_fermi_level_percent": {"Se 4p": 73, "Cu 3d": 22, "Ga 4p": 2, "the rest": 3}, "states_at_the_fermi_level_per_eV_per_atom_of_its_element": {"Cu 3d": 0.88, "Ga 4s": 0.008, "Ga 4p": 0.031, "Se 4p": 0.73}}, "ground_state": {"method": "r²SCAN", "program": "our DFT code", "energy_above_hull_meV_per_atom": 35, "magnetic_order": "none"}, "notes_on_the_results": {"notes": ["Part of Ga 4p lies far down, among the s bands, which pull its lower mark down to −13.2 eV, and can pull its centre too, which comes out at −5.75 eV, so neither is given as a value.", "Within 1.5 eV of the Fermi level the density of states, per eV and atom and averaged over about 0.1 eV, is highest (1.32) at the lower end of that range. Within 1.5 eV of the Fermi level it is lowest (0.000) at +1.10 eV."]}, "run_times": {"this_property": ["Our DFT code, r²SCAN single point with density of states (7 atoms, 8×8×8 k-mesh, 14×14×14 k-mesh for the density of states): 31 s on 16 vCPUs (AMD EPYC)."]}}